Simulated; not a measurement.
{"material": "amorphous Si₆₄B₁₈H₁₃C₅ at 2.414 g/cm³", "nominal_atomic_percent": {"B": 18.0, "C": 5.0, "H": 13.0, "Si": 64.0}, "how_its_cells_were_made": "Learned potentials (NEPs) cooled 6 melts of about 110 atoms (starting temperature 2300 to 2500 K) at 5 to 89 K/ps, at the stated density. Of several coolings of each, the amorphous one of lowest energy was annealed by the learned potential PET-MAD. The amorphous ones were 6 from NEP89. VASP, in r²SCAN+rVV10 without spin, then relaxed each glass's atoms at 0 K. Springs hindered gas molecules from forming while it was hot. The density is an input. So fast a quench leaves far more dangling bonds than a real film has, and the composition may really crystallise or unmix.", "remarks": ["Some of these results are doubtful; see the notes after them."], "cell": "Number 2 of 6. One cell's values scatter about the glass's.", "atoms_in_the_cell": {"B": 20, "C": 5, "H": 14, "Si": 70}, "structure": {"method": "A learned potential's quench, last relaxed in r²SCAN+rVV10 by our DFT code.", "cubic_cell_side_angstrom": 11.578, "positions_angstrom": {"B": [[5.29, 4.87, 5.83], [5.88, 1.76, 3.19], [6.07, 3.56, 1.47], [5.92, 8.51, 0.41], [3.24, 11.04, 3.79], [4.3, 6.29, 5.53], [5.22, 9.57, 6.48], [5.16, 11.5, 10.92], [1.28, 8.23, 3.92], [5.41, 9.73, 10.83], [6.66, 10.82, 10.45], [10.74, 2.07, 8.57], [1.46, 8.96, 2.3], [9.59, 5.56, 9.18], [5.58, 10.7, 5.31], [0.39, 7.7, 2.45], [0.53, 3.14, 8.67], [9.33, 3.0, 8.29], [7.15, 9.33, 11.06], [10.37, 1.33, 10.03]], "C": [[9.15, 4.51, 8.01], [6.21, 3.31, 3.07], [2.2, 0.52, 4.28], [3.96, 5.01, 6.5], [6.65, 4.21, 5.93]], "H": [[4.77, 0.7, 10.1], [4.64, 1.55, 2.89], [5.35, 0.51, 0.5], [5.03, 5.58, 4.64], [9.61, 6.72, 8.81], [4.87, 2.65, 7.29], [7.12, 8.93, 0.79], [7.99, 8.69, 10.51], [5.33, 3.83, 3.51], [1.08, 10.0, 1.85], [3.39, 10.72, 1.46], [11.01, 8.05, 9.84], [5.86, 9.72, 7.55], [0.54, 3.67, 9.84]], "Si": [[7.58, 2.02, 8.4], [7.58, 11.41, 8.81], [9.79, 10.56, 8.49], [9.09, 2.28, 1.85], [5.22, 10.55, 3.39], [7.17, 10.65, 6.63], [6.22, 2.49, 6.62], [10.15, 8.18, 1.83], [8.22, 5.98, 3.41], [10.86, 4.21, 1.51], [3.67, 5.39, 8.29], [2.62, 0.39, 7.38], [8.64, 8.87, 7.33], [4.88, 1.94, 1.27], [10.84, 0.36, 2.11], [0.81, 4.33, 7.07], [2.07, 4.5, 3.48], [0.94, 5.27, 0.18], [11.55, 3.28, 3.55], [9.93, 8.45, 5.52], [5.69, 7.73, 5.85], [10.18, 4.51, 6.43], [10.02, 6.24, 4.93], [3.72, 6.52, 2.21], [4.9, 5.06, 0.86], [1.51, 8.53, 7.43], [3.37, 10.57, 11.54], [10.12, 10.22, 0.65], [3.12, 9.09, 3.4], [1.0, 11.46, 5.73], [9.52, 2.92, 4.85], [4.22, 8.84, 9.51], [5.29, 6.89, 9.07], [1.87, 7.25, 1.02], [2.93, 4.1, 0.02], [5.46, 1.07, 5.03], [0.51, 9.2, 5.48], [2.65, 3.89, 5.69], [8.91, 0.78, 5.69], [8.33, 5.57, 10.89], [7.52, 3.98, 4.24], [7.07, 7.17, 7.61], [2.82, 6.82, 4.32], [5.22, 8.37, 2.27], [6.21, 3.6, 9.41], [9.02, 11.43, 3.61], [8.85, 9.1, 3.59], [1.22, 1.37, 2.92], [2.52, 2.02, 1.04], [2.13, 1.93, 9.02], [7.38, 4.91, 7.6], [9.29, 6.03, 1.34], [7.34, 3.55, 11.48], [2.32, 8.62, 10.81], [1.53, 6.3, 8.13], [11.29, 11.11, 10.45], [7.96, 11.22, 0.44], [3.84, 3.44, 9.53], [0.48, 6.26, 3.79], [0.47, 9.07, 9.46], [6.88, 7.85, 3.83], [8.65, 1.66, 11.08], [7.01, 0.22, 2.49], [3.51, 9.82, 7.57], [6.16, 6.61, 11.19], [3.24, 1.61, 5.5], [1.84, 0.61, 10.89], [10.92, 2.08, 0.32], [10.74, 0.65, 7.12], [11.57, 5.3, 9.62]]}}, "density": {"method": "It's an input.", "g_per_cm3": 2.41}, "pressure": {"method": "The static pressure at that density, in r²SCAN+rVV10 by our DFT code.", "known_error": "It was within 1.5 GPa of VASP's in 19 films. It depends on the quench, and isn't a prediction of a deposited film's stress.", "gpa": 4.1}, "thermal_conductivity": {"method": "Calculated by the harmonic theory of Allen and Feldman, in r²SCAN+rVV10 without spin, by our plane-wave PAW DFT code. That relaxed the cell's atoms again at its volume, to 0.003 eV/Å, and found its force constants by perturbation theory, at 500 eV and the k-point (¼, ¼, ¼). They were interpolated to 4×4×4 wavevectors. The long-ranged forces of the Born charges are left out in this cell, where the filled and empty levels at that k-point, which may be a defect's, lie within 0.5 eV, and the levels there are smeared by 0.05 eV. A mode's diffusivity sums its couplings to the others by the heat flux, and we gave that sum's delta function a Gaussian's standard deviation of 1.3 meV, which is four spacings of the lower half of the modes. The modes have Bose–Einstein statistics, and the structure is frozen at every temperature. Anharmonicity, the long free paths of sound waves, any electrons' heat and a film's interfaces are left out.", "known_error": "It failed its check, and can read far too low. For 17 films of silicon nitride, silicon and carbon at room temperature, it gave a median 0.7 of the measured value, and 0.4 to 1.0 for eight in ten. It told them apart no better than one constant does. Hydrogenated silicon came out at a third of the measured value, and a bulk diamond-like carbon at under a tenth. Three carbon films read 0.8 to 1.5 at room temperature, and 0.4 to 0.9 at 100 K.", "cautions": ["Some of these results are doubtful; see the notes after them."], "at_300_k_w_per_m_k": 0.747, "along_x_y_and_z_at_300_k_w_per_m_k": [0.781, 0.754, 0.706], "by_temperature_w_per_m_k": {"100 K": 0.421, "150 K": 0.569, "200 K": 0.658, "250 K": 0.712, "300 K": 0.747, "400 K": 0.786, "500 K": 0.806, "600 K": 0.817}, "notes_on_the_results": {"cautions": ["In this cell, halving or doubling the Gaussian changes the value at 100 K by 12%."]}}, "notes_on_the_results": {"remarks": ["The cells together hold free molecules, which a real film might lose: 1 CH4."]}, "run_times": ["r²SCAN+rVV10 relaxation, perturbation theory and Allen–Feldman sums in our DFT code (109 atoms): 717 s on 16 vCPUs (AMD EPYC)."]}